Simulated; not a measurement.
{"formula": "Ca3Ag2Al", "space_group": "P4/mmm", "property": "optical response and colour of a metal", "method": {"name": "r²SCAN", "program": "dft", "known_error": "In our tests on 21 metals, its reflectance near 633 nm missed the measured one by 4 percentage points in the median, but by 19 to 28 in copper, TiN and AuAl₂, and in an earlier test by 38 in VN."}, "notes": ["The spectrum is that of independent particles, without local fields or spin–orbit coupling. The free electrons' damping isn't calculated, but taken as 0.1 eV. The transitions between bands are smeared by 0.1 eV, and their lifetimes, which would smooth peaks and dips, are left out.", "A reflectance is a flat surface's at normal incidence, and the colour is that of its mirror reflection in daylight. They and ε are means over polarisations. The film is free-standing and has that mean ε, and the sunlight is AM1.5G. The sphere is far smaller than the wavelength, and a value for a range is a mean over photon energy. The dip is the lowest clear local minimum from 390 to 750 nm, and its place is only rough.", "r²SCAN puts the filled d bands of Ag too high, so any transitions from them begin too low, in a true metal by some tenths of an eV.", "The lowest plasmon is taken as the first energy at which ε₁ rises through zero with an ε₂ under 2, or under 5 if that zero is sharp. The strongest peak of energy loss can lie far higher. Over 8 eV ε₁ often grazes zero, so the plasmon can be many eV wide, and another zero could have counted. Its energy hasn't been tested against measurement."], "values": {"unscreened_plasma_energy_of_free_electrons_eV": 5.34, "least_unscreened_plasma_energy_over_polarisations_eV": 4.48, "polarisation_of_plasmon_and_onset": "across c", "lowest_plasmon_eV": 10.47, "interband_onset_eV": null, "reflectance_percent": {"450 nm": 46, "550 nm": 56, "633 nm": 59, "650 nm": 62}, "permittivity_at_633_nm": {"ε1": -5.9, "ε2": 7.9}, "dip_in_reflectance": {"wavelength_nm": 440, "reflectance_percent": 46}, "interband_ε2": {"0.5 eV": 48, "0.75 eV": 32, "1 eV": 16, "1.25 eV": 12, "1.5 eV": 9.5, "2 eV": 7.8, "3 eV": 7.5, "5 eV": 3.1}, "plasmonic_quality_−ε1/ε2_at_633_nm": 0.75, "colour_CIELAB": {"L*": 79, "a*": 1, "b*": 8, "C*": 8}, "sunlight_absorbed_by_an_opaque_piece_percent": 32, "daylight_through_a_10_nm_film_percent": 46, "width_of_hyperbolic_range_eV": 0.0, "absorption_of_a_small_sphere_in_water_um2_per_um3": {"400 to 700 nm": 34, "700 to 1350 nm": 6.3}, "mean_interband_ε2_from_800_to_2500_nm": 22}, "structure": {"cell": {"a": 3.609, "c": 11.641}, "sites": [["Ca", "1a", 0, 0, 0], ["Ca", "2g", 0, 0, 0.3273], ["Ag", "2h", 0.5, 0.5, 0.1654], ["Al", "1d", 0.5, 0.5, 0.5]], "relaxed_in": "r²SCAN", "starting_structure": "a calculated one from the Alexandria database"}, "ground_state": {"method": "r²SCAN", "program": "dft", "energy_above_hull_meV_per_atom": 54, "magnetic_order": "none"}, "notes_on_the_results": {"notes": ["The free electrons' plasma energy is 5.34 eV (5.7 across c and 4.5 along c). The plasmon is given for light polarised across c, where the crystal conducts best. That polarisation's ε₁ first rises through zero at 4.22 eV, but with an ε₂ of 3.2 that is too damped to count as a plasmon. With such a loss a zero counts only if its width is under a fifth of its energy, and this one's width is 2.04 eV. The lowest zero that is sharp, or has little loss, is the plasmon at 10.47 eV. By axis, the lowest plasmons are: none under 8 eV (a zero at 4.22 eV is too damped) across c and 5.00 eV along c.", "Up to 8 eV, the mean ε₂ of the transitions between bands has a local peak of 4.6 at 4.4 eV. For light polarised across c, the ε₂ of the transitions between bands is already over 1 at 0.3 eV, the lowest energy that is looked at, so no onset is given. A clear window, in which it stays under 1 just above the plasmon, is looked for only where the plasmon lies under 5 eV.", "Between 0.5 and 5 eV, a small sphere of it in water absorbs with its most prominent peak at 3.79 eV, where its cross-section for each volume is 113 μm² per μm³ and ε is −2.4 + 3.0i. The sphere's plasmon needs ε₁ near −3.5 and a small ε₂.", "From 5.00 eV to 5.67 eV, ε₁ is negative for one polarisation and positive for another, and that is the widest of several such stretches. But to count as hyperbolic it has to be larger in size than ε₂ in both, and no such range is 0.05 eV wide. Within that stretch it comes nearest at 5.16 eV, where ε is −1.4 + 3.1i across c and 0.50 + 2.7i along c."]}, "run_times": {"this_property": ["r²SCAN single point with independent-particle optics (6 atoms, 392 k-points, 96 bands, k·p interpolation between the k-points): 61 s on 4 vCPUs (AMD EPYC)."]}}